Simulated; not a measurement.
{"formula": "GaAs", "space_group": "F-43m", "property": "the gap and the moments in a hybrid functional", "method": {"name": "a hybrid functional, starting from the crystal as relaxed in r²SCAN", "program": "dft", "settings": {"hybrid": "B3LYP"}, "run_in": "B3LYP", "as_run": ["The DFT code calculated the crystal as relaxed in r²SCAN, with no atom moved, in B3LYP, which has 20% exact exchange at every range, with parameters fitted to molecules."], "in_general": "Bands and any moments are made self-consistent in the hybrid from the ground state's magnetic order, with atoms held and without spin–orbit coupling. The less a crystal screens, the more exact exchange it needs. In our tests against 125 nonmagnetic solids' measured gaps, HSE06 was mostly nearer where PBE0 gave under 5 eV, which averaged 0.5 too wide. PBE0 was nearer above. Beyond 6.5 eV both fell short. The DFT code gives the levels and the moments, and our own scripts find the band edges among them."}, "notes": ["The DFT code calculated the crystal as relaxed in r²SCAN, with no atom moved, in B3LYP, which has 20% exact exchange at every range, with parameters fitted to molecules."], "values": {"band_gap_by_B3LYP_in_eV": 1.44}, "structure": {"cell": {"a": 5.666}, "sites": [["Ga", "4a", 0, 0, 0], ["As", "4c", 0.25, 0.25, 0.25]], "relaxed_in": "r²SCAN", "starting_structure": "a measured one from the Crystallography Open Database"}, "notes_on_the_results": {"notes": ["Band gap (B3LYP): 1.44 eV, direct, at Γ. r²SCAN's own gap is 0.96 eV, and direct."]}, "run_times": {"this_calculation": ["B3LYP single point (2 atoms, 7×7×7 k-mesh): 4 s on 16 vCPUs (Intel Xeon).", "B3LYP single point with band energies (2 atoms, 7×7×7 k-mesh, bands at 1 k-point): 8 s on 16 vCPUs (Intel Xeon).", "Together these used 3.2 vCPU-minutes."]}}